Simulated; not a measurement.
{"formula": "AlP", "space_group": "F-43m", "property": "the electronic and static permittivities, Born charges and optical vibrations at Γ", "method": {"name": "the dielectric response, starting from the crystal as relaxed in PBEsol", "program": "our DFT code", "run_in": "PBEsol", "as_run": ["Our DFT code calculated the response to a field and the vibrations at Γ by perturbation theory in PBEsol, for the relaxed crystal. The k-mesh may be coarse for the vibrations. It wasn't refined further, since a small error in their forces would change the static permittivity by under 4%."], "by_quantity": ["birefringence: PBEsol, of the electrons alone, at long wavelengths; in size", "refractive index: PBEsol, of the electrons alone, at long wavelengths"], "in_general": "Perturbation theory gives the electronic permittivity and, except in most magnets, the Born charges. Where it can't take the ground state's functional, another stands in. Harmonic vibrations give the ions' part. Against measurements, r²SCAN's electronic permittivity was typically 5% off (HSE06's 2%), at worst 31% high or 66% low, and the top frequency 3%. Across 120 crystals, r²SCAN's static permittivity was typically 4% off below 20, and 21% above. Our DFT code gives the electrons' response and force constants. A repeat uses VASP. Our own scripts take slopes where runs give only forces or Berry phases, impose symmetry and sum rules, find the modes, and apply Gonze and Lee's formulas."}, "caution": "Some of these results are doubtful; see the notes after them.", "structure": {"cell": {"a": 5.471}, "sites": [["Al", "4a", 0, 0, 0], ["P", "4c", 0.25, 0.25, 0.25]], "relaxed_in": "PBEsol", "starting_structure": "a measured one from the Crystallography Open Database"}, "values": {"electronic_permittivity": 8.31, "static_permittivity": 10.5, "refractive_index": 2.882, "birefringence": 0, "lowest_optical_vibration_at_Γ_in_cm⁻¹": 434, "highest_vibration_at_Γ_without_the_longitudinal_shift_in_cm⁻¹": 434, "highest_vibration_at_Γ_with_the_longitudinal_shift_in_cm⁻¹": 488}, "notes_on_the_results": {"notes": ["Our DFT code calculated the response to a field and the vibrations at Γ by perturbation theory in PBEsol, for the relaxed crystal. The k-mesh may be coarse for the vibrations. It wasn't refined further, since a small error in their forces would change the static permittivity by under 4%.", "Electronic permittivity ε∞, with the ions held: 8.31. Well below the gap and above the vibrations, the mean gives a refractive index of 2.882.", "Born charges in e, as means over directions: Al +2.24, P −2.24.", "Static permittivity, with the ions free and the cell held: 10.5. The ions' part comes from the vibration at 434 cm⁻¹, whose kinetic energy is 53% Al and 47% P.", "Optical vibrations at Γ, without the longitudinal shift, in cm⁻¹: 434* (×3). Those marked * are infrared-active. With the field that a long polar wave brings, the highest frequency in any direction is 488 cm⁻¹."]}, "run_times": {"this_calculation": ["Our DFT code, PBEsol DFPT Γ-point phonons, permittivity and Born charges with their ground state (2 atoms, 6×6×6 k-mesh, 6×6×6 k-mesh for the field's response in a reduced basis): 4 s on 4 vCPUs (Intel Xeon)."]}}